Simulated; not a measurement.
{"material": "amorphous SiO₂/largely crystalline HfO₂ with an oxide layer of 75% Li and 25% Ta", "family": "dipole layers between amorphous silica and largely crystalline hafnia", "design": {"dopant": "Ta", "codopant": "Li", "share": 75}, "added_cations_1e14_per_cm2": {"Li": 5.44, "Ta": 1.81}, "method": "Learned potentials made this structure. NEP89 quenched the two films, and PET-MAD relaxed them, and then, with every mass set to 25 u, melted the middle of the stack at 5000 K, held it at 3200 K for 4.5 ps, cooled it to 1400 K in 9 ps and then to 100 K, and relaxed it. r²SCAN at 500 eV (PAW, Γ point, dipole correction) then relaxed it for up to 12 steps, towards 0.12 eV/Å. Atoms tagged 0 stayed where the potentials put them, and those tagged 2 moved as one body. The undoped stacks' and crystalline oxides' values were calculated beforehand in the DFT code, with the same PAW files. A threshold shift is the vacuum step of a blank, which is the same stack with a layer of HfO₂, less this stack's.", "check_against_measurements": "This method missed its check: for six elements, differences between mean shifts were 0.32 V off, where 0.25 was allowed and predicting no change gives 0.44. That supports a large change's direction, and not its size. The other quantities are unchecked. No measured shift was compared for Li.", "limits": "There is no silicon channel, gate metal or fixed charge, and the layer was put at the interface by hand. The potentials have no explicit long-range electrostatics. PET-MAD's energies favour large dipoles more than r²SCAN's do, so it probably exaggerates differences between layers. The slab's free faces can set its gap. The melt's height is fixed by an assumed volume for each oxide, which the added thickness mostly repeats.", "note": "This is one small glass. Its step scatters from glass to glass by 0.6 to 1.2 V, depending on the layer, so only the mean of many is a prediction. A state's shares are as the DFT code divides it among the atoms, and another division would give other shares.", "zero_of_the_shifts": "The blank only adds HfO₂ to HfO₂, which should shift nothing, yet its vacuum step lies 0.26 ± 0.05 V from that of the stack with no layer, for an unknown cause. So the zero of these shifts is unsure by about that much, and those from the blank were mostly more negative than the measured ones.", "threshold_shift_of_all_cells_V": {"mean": -0.899, "standard_error": 0.077, "cells": 127, "mean_from_the_stack_with_no_layer": -0.644}, "r2SCAN": {"vacuum_step_hafnia_less_silica_eV": -1.399, "slab_gap_eV": 3.098, "highest_filled_state_shares": {"Si": 0.05, "O": 0.93, "Hf": 0.0, "Li": 0.02, "Ta": 0.0}, "lowest_empty_state_shares": {"Si": 0.0, "O": 0.37, "Hf": 0.63, "Li": 0.0, "Ta": 0.0}, "threshold_shift_V": 0.239, "largest_force_left_eV_per_angstrom": 0.083, "dopants": {"Li": {"effective_coordination_number": 2.38, "oxygen_bond_angstrom": 1.896, "share_of_its_oxygens_on_Si": 0.82, "share_of_its_oxygens_on_Hf": 0.09}, "Ta": {"effective_coordination_number": 4.41, "oxygen_bond_angstrom": 1.913, "share_of_its_oxygens_on_Si": 0.36, "share_of_its_oxygens_on_Hf": 0.55}}, "Si_O_Si_bridges": 42, "oxygens_on_one_Si": 12, "O_O_bonds": 0}, "structure_from_the_learned_potentials": {"cell_angstrom": [10.5, 10.5, 28.0], "elements": "Si Si O O Si O Si O Si Si O O O O O O Si O O Si O O Si O O O O O Si O O O O Si O O Si Si O O Si O Si Si O O Si Si O O O O O O Si O O O O O O O Si O O Si O Si Si O O Si O O O O O O Hf O Hf O O O Hf O O O O O O O Hf O O Hf O O O Hf O Hf Hf Hf Hf O Hf O Hf Hf O Hf O O O O O Hf O O Hf Hf O O Hf Hf O O O O O O O O O Hf Hf O O O Hf O Hf Hf Li Ta O O O O O O O Li O Li Li Ta Li Li", "tags": "0101000011100001110111100100111111100110000111000101011000111001111011102221111221112111112212221111212212212112212121122121211112111222112111121111111111111111", "positions_angstrom": [[4.026, 0.804, 6.005], [8.304, 3.517, 11.689], [7.85, 9.579, 5.159], [7.828, 6.633, 9.886], [6.425, 9.243, 5.916], [7.815, 1.216, 8.373], [9.622, 6.257, 5.834], [5.628, 2.714, 8.652], [5.015, 8.454, 10.559], [2.579, 2.813, 10.491], [1.148, 6.073, 11.767], [0.784, 2.546, 5.314], [5.471, 4.987, 5.365], [0.204, 5.222, 5.134], [9.85, 6.064, 7.453], [5.511, 7.798, 9.165], [6.929, 2.053, 9.451], [2.107, 1.953, 9.227], [6.724, 6.075, 7.426], [6.554, 6.49, 9.005], [10.421, 4.544, 9.665], [3.496, 4.05, 9.964], [0.388, 4.718, 11.197], [9.876, 7.841, 5.487], [8.093, 5.905, 5.324], [4.287, 9.951, 10.542], [2.8, 4.302, 5.253], [1.184, 4.244, 7.327], [6.483, 4.422, 14.028], [6.578, 0.97, 10.646], [1.486, 6.433, 8.832], [1.828, 9.754, 9.135], [7.036, 4.064, 12.551], [4.767, 4.077, 8.918], [5.591, 5.267, 9.585], [3.598, 0.368, 7.538], [8.024, 10.09, 8.282], [1.404, 6.714, 13.255], [3.868, 7.488, 11.139], [4.524, 2.376, 5.849], [1.084, 0.961, 5.617], [5.212, 10.276, 5.532], [9.383, 9.387, 5.729], [7.349, 10.095, 11.152], [9.452, 4.66, 11.955], [3.572, 1.924, 11.39], [1.238, 4.073, 5.715], [2.177, 0.593, 8.327], [4.113, 4.438, 7.506], [8.772, 9.504, 15.235], [6.049, 7.687, 5.518], [2.458, 10.162, 14.661], [2.629, 0.649, 5.136], [8.235, 9.647, 9.837], [9.05, 1.014, 13.299], [6.734, 9.429, 7.519], [9.28, 9.691, 7.334], [1.032, 0.646, 7.205], [7.76, 3.252, 10.181], [1.424, 3.476, 11.425], [0.931, 8.378, 13.31], [10.432, 10.447, 5.036], [4.257, 4.004, 5.948], [8.171, 10.358, 12.518], [7.683, 4.704, 15.103], [1.446, 10.003, 13.438], [0.351, 6.208, 14.322], [0.467, 5.274, 8.347], [3.806, 0.383, 11.788], [6.351, 8.835, 11.455], [2.305, 10.239, 12.084], [6.55, 6.152, 5.832], [5.331, 9.647, 22.152], [7.796, 8.228, 20.81], [2.781, 9.771, 22.266], [1.122, 1.02, 16.632], [5.558, 5.65, 16.513], [10.485, 0.919, 20.224], [2.169, 2.869, 16.605], [10.304, 9.798, 22.309], [9.632, 1.224, 21.956], [3.799, 7.8, 16.132], [0.046, 8.09, 20.232], [3.169, 4.82, 16.392], [9.399, 4.562, 21.823], [0.84, 8.48, 16.255], [8.453, 1.752, 14.602], [6.164, 0.858, 16.185], [9.028, 6.397, 18.553], [0.102, 4.609, 20.236], [2.892, 6.428, 22.193], [7.82, 4.376, 20.639], [5.003, 1.203, 18.106], [0.396, 2.887, 22.102], [8.265, 6.254, 22.284], [6.552, 9.832, 20.583], [6.0, 2.967, 17.669], [3.652, 1.091, 16.56], [5.262, 4.562, 20.218], [2.367, 9.786, 16.687], [5.36, 1.172, 20.347], [4.971, 7.899, 18.041], [4.036, 8.11, 21.704], [1.725, 2.883, 20.577], [7.621, 9.957, 16.821], [2.548, 8.137, 20.29], [1.437, 9.834, 20.659], [8.45, 4.179, 17.387], [4.087, 0.924, 21.957], [10.341, 0.862, 18.14], [0.562, 4.064, 16.402], [9.458, 7.903, 21.861], [0.205, 6.314, 22.165], [5.273, 8.229, 20.046], [2.626, 4.675, 20.349], [8.604, 7.437, 13.358], [5.613, 1.614, 22.964], [4.662, 4.651, 18.276], [9.169, 9.554, 18.091], [8.483, 2.834, 22.665], [6.762, 6.202, 20.766], [10.293, 4.658, 18.171], [7.871, 0.744, 21.235], [0.744, 2.761, 18.618], [4.155, 4.811, 21.858], [7.596, 6.081, 17.072], [4.712, 0.425, 13.109], [3.967, 9.673, 18.014], [6.429, 6.232, 18.738], [3.312, 2.888, 22.027], [1.215, 9.735, 18.527], [1.069, 6.272, 18.46], [6.732, 8.111, 16.889], [5.384, 6.64, 22.14], [2.566, 1.019, 20.435], [1.519, 6.338, 20.595], [7.503, 2.706, 16.205], [6.489, 10.283, 18.583], [5.844, 4.167, 22.644], [3.489, 2.929, 18.309], [4.497, 1.518, 14.757], [8.601, 1.399, 17.301], [10.396, 7.891, 17.997], [6.673, 2.681, 21.725], [9.948, 4.779, 15.026], [4.019, 6.099, 15.396], [9.078, 2.182, 12.16], [3.816, 6.404, 18.531], [5.863, 3.045, 14.694], [2.922, 6.469, 13.744], [0.072, 0.363, 13.469], [9.228, 6.985, 16.222], [5.317, 5.558, 13.901], [8.123, 6.928, 11.612], [2.962, 2.699, 14.748], [3.066, 6.284, 9.752], [4.28, 6.178, 12.365], [9.697, 7.96, 14.649], [2.435, 8.949, 10.602], [0.982, 8.232, 8.44]]}, "structure_after_r2SCAN": {"cell_angstrom": [10.5, 10.5, 28.0], "elements": "Si Si O O Si O Si O Si Si O O O O O O Si O O Si O O Si O O O O O Si O O O O Si O O Si Si O O Si O Si Si O O Si Si O O O O O O Si O O O O O O O Si O O Si O Si Si O O Si O O O O O O Hf O Hf O O O Hf O O O O O O O Hf O O Hf O O O Hf O Hf Hf Hf Hf O Hf O Hf Hf O Hf O O O O O Hf O O Hf Hf O O Hf Hf O O O O O O O O O Hf Hf O O O Hf O Hf Hf Li Ta O O O O O O O Li O Li Li Ta Li Li", "tags": "0101000011100001110111100100111111100110000111000101011000111001111011102221111221112111112212221111212212212112212121122121211112111222112111121111111111111111", "positions_angstrom": [[4.026, 0.804, 6.005], [8.228, 3.232, 11.788], [7.85, 9.579, 5.159], [7.783, 6.64, 9.852], [6.425, 9.243, 5.916], [7.815, 1.216, 8.373], [9.622, 6.257, 5.834], [5.628, 2.714, 8.652], [4.901, 8.305, 10.532], [2.54, 2.702, 10.514], [0.961, 5.899, 11.735], [0.784, 2.546, 5.314], [5.471, 4.987, 5.365], [0.204, 5.222, 5.134], [9.85, 6.064, 7.453], [5.4, 7.722, 9.108], [6.871, 1.972, 9.453], [2.1, 1.971, 9.168], [6.724, 6.075, 7.426], [6.504, 6.465, 8.99], [10.349, 4.489, 9.607], [3.534, 3.913, 10.049], [0.249, 4.541, 11.155], [9.876, 7.841, 5.487], [8.093, 5.905, 5.324], [4.102, 9.756, 10.517], [2.8, 4.302, 5.253], [1.184, 4.244, 7.327], [6.194, 3.849, 14.082], [6.46, 0.839, 10.59], [1.47, 6.421, 8.879], [1.789, 9.762, 9.132], [6.911, 3.615, 12.655], [4.743, 4.042, 8.929], [5.568, 5.229, 9.589], [3.598, 0.368, 7.538], [8.024, 10.09, 8.282], [1.205, 6.375, 13.27], [3.827, 7.287, 11.155], [4.524, 2.376, 5.849], [1.084, 0.961, 5.617], [5.212, 10.276, 5.532], [9.383, 9.387, 5.729], [7.235, 9.965, 11.093], [9.343, 4.405, 11.953], [3.351, 1.669, 11.446], [1.238, 4.073, 5.715], [2.177, 0.593, 8.327], [4.113, 4.438, 7.506], [8.487, 8.974, 15.294], [6.049, 7.687, 5.518], [2.289, 9.622, 14.688], [2.629, 0.649, 5.136], [8.203, 9.597, 9.82], [8.925, 0.697, 13.346], [6.734, 9.429, 7.519], [9.28, 9.691, 7.334], [1.032, 0.646, 7.205], [7.733, 3.08, 10.26], [1.333, 3.344, 11.383], [0.69, 8.003, 13.363], [10.432, 10.447, 5.036], [4.257, 4.004, 5.948], [8.037, 10.13, 12.485], [7.33, 4.162, 15.213], [1.248, 9.597, 13.468], [0.176, 5.761, 14.311], [0.467, 5.274, 8.347], [3.553, 0.105, 11.78], [6.242, 8.714, 11.39], [2.074, 9.908, 12.1], [6.55, 6.152, 5.832], [4.902, 8.919, 22.17], [7.368, 7.5, 20.827], [2.352, 9.043, 22.283], [0.779, 0.344, 16.648], [5.185, 5.053, 16.541], [10.061, 0.217, 20.237], [1.823, 2.196, 16.621], [9.875, 9.07, 22.326], [9.204, 0.496, 21.973], [3.433, 7.157, 16.181], [-0.38, 7.367, 20.248], [2.816, 4.166, 16.362], [8.971, 3.834, 21.84], [0.519, 7.872, 16.262], [8.268, 1.316, 14.674], [5.839, 0.207, 16.188], [8.668, 5.74, 18.527], [-0.332, 3.895, 20.249], [2.463, 5.7, 22.211], [7.392, 3.648, 20.656], [4.653, 0.526, 18.146], [-0.033, 2.159, 22.12], [7.836, 5.526, 22.301], [6.123, 9.104, 20.6], [5.619, 2.299, 17.682], [3.314, 0.454, 16.626], [4.841, 3.866, 20.23], [2.063, 9.142, 16.713], [4.931, 0.444, 20.364], [4.608, 7.185, 18.047], [3.607, 7.382, 21.721], [1.297, 2.155, 20.594], [7.267, 9.291, 16.853], [2.12, 7.409, 20.307], [1.008, 9.106, 20.677], [8.076, 3.509, 17.46], [3.659, 0.196, 21.974], [9.979, 0.169, 18.143], [0.209, 3.405, 16.414], [9.029, 7.175, 21.878], [-0.224, 5.586, 22.182], [4.846, 7.516, 20.064], [2.197, 3.947, 20.366], [8.377, 6.977, 13.371], [5.184, 0.886, 22.982], [4.295, 3.969, 18.271], [8.815, 8.86, 18.102], [8.054, 2.106, 22.682], [6.333, 5.474, 20.783], [9.922, 3.965, 18.182], [7.442, 0.016, 21.252], [0.364, 2.062, 18.626], [3.726, 4.083, 21.875], [7.256, 5.455, 17.061], [4.475, 0.013, 13.083], [3.624, 8.999, 18.05], [6.062, 5.542, 18.746], [2.883, 2.16, 22.044], [0.853, 9.046, 18.548], [0.692, 5.577, 18.477], [6.39, 7.444, 16.898], [4.955, 5.912, 22.158], [2.137, 0.291, 20.452], [1.09, 5.61, 20.613], [7.187, 2.085, 16.255], [6.125, 9.595, 18.608], [5.415, 3.439, 22.662], [3.1, 2.279, 18.335], [4.207, 0.893, 14.82], [8.23, 0.726, 17.352], [10.055, 7.213, 18.001], [6.244, 1.953, 21.742], [9.776, 4.282, 14.996], [3.675, 5.468, 15.399], [9.05, 1.938, 12.292], [3.441, 5.71, 18.546], [5.585, 2.441, 14.696], [2.724, 6.08, 13.718], [-0.092, -0.003, 13.569], [8.911, 6.368, 16.199], [5.005, 4.954, 13.93], [8.021, 6.816, 11.576], [2.658, 2.05, 14.791], [3.044, 6.146, 9.783], [4.183, 5.981, 12.423], [9.433, 7.451, 14.71], [2.264, 8.716, 10.514], [0.964, 8.231, 8.369]]}, "run_times": ["melt and quench of 2 cells with the learned potential PET-MAD, 64 runs (160 atoms): 2,686 to 5,239 s each on 4 vCPUs (AMD EPYC, Intel Xeon).", "r²SCAN relaxation, 127 runs (160 atoms): 99 to 911 s each on 16 vCPUs (AMD EPYC, Intel Xeon).", "HSE06 single point, 3 runs (160 atoms): 622 to 738 s each on 16 vCPUs (Intel Xeon)."]}